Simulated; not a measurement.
{"formula": "FrLiSO3·2H2O", "space_group": "Cm", "property": "refractive index and optical absorption", "method": {"name": "r²SCAN by independent particles, moved to HSE06's gap, without excitons, local fields, phonons or spin–orbit coupling", "program": "dft", "known_error": "In our tests on 54 crystals with direct gaps over 1.2 eV, it missed the refractive index measured below the gap by 3% on average, while Abbe numbers were about a quarter too high, and absorption near the edge was often only half the measured."}, "notes": ["Coordinates of k are in the reciprocal axes of the conventional cell.", "The remaining notes are on the crystal's structure and ground state.", "Nearly all the compounds of Fr from which the hull is built are copies of like elements' compounds, so a missing competing phase is likelier than usual.", "The gap in r²SCAN is typically 20 to 30% too narrow, by our tests."], "values": {"refractive_index_at_long_wavelengths": 1.6, "electronic_permittivity": 2.54, "refractive_index_at_589_nm": 1.61, "refractive_index_at_589_nm_by_polarisation": {"at 33° from c": 1.59, "at 14° from a": 1.62, "along b": 1.62}, "birefringence_at_long_wavelengths": 0.027, "birefringence_at_589_nm": 0.029, "abbe_number": 54, "onset_of_direct_absorption_at_1_per_μm_eV": 6.06, "onset_above_band_gap_eV": 0.52, "onset_of_direct_absorption_at_10_per_μm_eV": 6.22, "direct_absorption_at_589_nm_per_μm": 0, "efficiency_of_an_ideal_solar_cell_0.5_μm_thick_by_direct_absorption_percent": 0.0}, "structure": {"cell": {"a": 12.153, "b": 5.703, "c": 4.777, "beta": 109.08}, "sites": [["Fr", "2a", 0, 0, 0], ["Li", "2a", 0.3255, 0, 0.3859], ["H", "2a", 0.5433, 0, 0.4413], ["H", "2a", 0.5454, 0, 0.7757], ["H", "4b", 0.2442, 0.1338, 0.7965], ["S", "2a", 0.7409, 0, 0.2869], ["O", "2a", 0.2361, 0, 0.6623], ["O", "2a", 0.4939, 0, 0.5685], ["O", "2a", 0.6073, 0, 0.1631], ["O", "4b", 0.2785, 0.2856, 0.1468]], "relaxed_in": "r²SCAN", "starting_structure": "a guess, made by putting other elements into another crystal's structure, with its cell estimated from like compounds, by learned potentials and a fit to DFT's volumes"}, "ground_state": {"method": "r²SCAN", "program": "dft", "energy_above_hull_meV_per_atom": 47, "magnetic_order": "none"}, "notes_on_the_results": {"notes": ["Every transition is moved up by 0.83 eV, which makes the least direct gap 6.05 eV, as in HSE06. The band gap in HSE06 is 5.54 eV, and without phonons nothing is absorbed between the two.", "The transition across r²SCAN's least direct gap, at a point near k = (0.21, 0, 0.01), is weak: its Kane energy 2|p|²/m is 0.27 eV, as a mean over polarisations. The first transition at that point whose mean Kane energy is 1 eV or more lies 1.75 eV higher.", "The polarisations' onsets lie close together: their spread, from where one reaches 1 per μm to where all do, is 0.07 eV.", "Up to 13 eV, the mean ε₂, smoothed by 0.1 eV, has 5 peaks, of which the lowest in energy and the most prominent are 1.1 at 6.7 eV, 1.5 at 7.7 eV, 1.8 at 8.7 eV and 1.7 at 9.5 eV.", "The onsets share the error of HSE06's gap. In our tests on crystals other than halides to which it gave 4 to 6 eV, HSE06 missed 14 measured band gaps by 0.4 eV on average, nearly always too narrow, and 28 edges of absorption by as much, either way."]}, "run_times": {"this_property": ["HSE06 single point with band energies (12 atoms, 32 k-points, bands at 5 k-points): 12 s on 16 vCPUs (Intel Xeon).", "r²SCAN single point with independent-particle optics, 2 runs (12 atoms, 120 k-points): 21 s (1 k-point for the optics, 23 empty bands) and 2.5 min (35 empty bands, k·p interpolation between the k-points) on 4 vCPUs (Intel Xeon).", "Together these used 15 vCPU-minutes."]}}